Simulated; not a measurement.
{"formula": "EuNpN3", "space_group": "Imma", "property": "plasma frequency and Fermi velocity", "method": {"name": "r²SCAN", "program": "The DFT code and BoltzTraP2 26.3.1", "known_error": "In our tests on 28 metals, its plasma frequencies missed the measured ones by 13% in the median and were mostly too high, most of all in the magnets Fe and FeSn, at 1.7 and 2.6 times the measured."}, "notes": ["BoltzTraP2 interpolated the bands from 216 irreducible k-points. The sums over the Fermi surface are at 300 K, without spin–orbit coupling. The plasma frequency is Drude's, unscreened. All electrons are taken to have one mean free path λ, which isn't calculated. Correlations that make electrons heavier are left out.", "In reality an actinide's 5f bands are much changed by spin–orbit coupling and by correlation, which are left out, so these figures are only a rough guide wherever those bands reach the Fermi level.", "r²SCAN puts europium's filled 4f states too high, so the real crystal may be a semiconductor, with no Fermi surface.", "These are the figures of the magnetic order that is given, and can change much with that order.", "The remaining notes are on the crystal's structure and ground state.", "r²SCAN can make the volume of a compound of divalent Eu 5% too small. It also binds trivalent Eu too weakly, by about 0.6 eV for each Eu atom beyond its usual error, in our test against measurement.", "A partly filled 5f shell has several states in r²SCAN, and a calculation can end in one that is up to 0.1 eV per atom above the lowest, with another gap and another ranking of the magnetic orders. In our tests, r²SCAN's volumes for metals with moments on uranium, plutonium or americium ran from 6% too small to 15% too large.", "The ground state's moments on neptunium are the spins alone, without the orbital moments that spin–orbit coupling brings. The real moments on neptunium, and their order, may be quite different, and in many such metals they vanish.", "r²SCAN can give a metal moments that are too large, or that the real one lacks, and can choose the wrong order."], "caution": "The crystal's structure or ground state is in some doubt; see the notes after the results.", "values": {"plasma_frequency_eV": 1.38, "rms_fermi_velocity_1e5_m_per_s": 0.98, "resistivity_times_mean_free_path_1e-16_ohm_m2": 29.6, "lowest_plasma_frequency_eV": 1.2, "highest_plasma_frequency_eV": 1.62, "resistivity_times_mean_free_path_along_best_axis_1e-16_ohm_m2": 21.3, "resistivity_times_mean_free_path_along_worst_axis_1e-16_ohm_m2": 37.7, "spin_polarisation_of_current_percent": 46}, "structure": {"cell": {"a": 5.835, "b": 8.314, "c": 5.887}, "sites": [["Eu", "4e", 0, 0.25, 0.4861], ["Np", "4a", 0, 0, 0], ["N", "4e", 0, 0.25, 0.9011], ["N", "8g", 0.25, 0.0555, 0.25]], "relaxed_in": "r²SCAN", "starting_structure": "a calculated one, made by putting other elements into a structure from the Materials Project or the Crystallography Open Database and relaxing it with the learned potential PET-OMat"}, "ground_state": {"method": "r²SCAN", "program": "dft", "energy_above_hull_meV_per_atom": 67, "magnetic_order": "ferromagnetic"}, "notes_on_the_results": {"notes": ["The plasma frequency is 1.62 eV along c, 1.27 along a and 1.20 along b, with a root mean square of 1.38.", "The resistivity times λ is 21.3 × 10⁻¹⁶ Ω m² along c, 36.2 along a and 37.7 along b, with a harmonic mean of 29.6.", "The mean plasma frequency is 1.17 eV for the majority spin and 0.72 eV for the minority spin, which add in squares. In these sums the two spins have 1.05 and 0.04 states per eV and atom, with root-mean-square velocities of 0.85 and 2.73 × 10⁵ m/s. With one relaxation time, the current's spin polarisation is 46%, in favour of the majority spin.", "The remaining notes are on the crystal's structure and ground state.", "Its Eu has a moment of about 6 μB, which marks it as trivalent, or nearly so. The real trivalent ion has no moment in its ground state, since its orbital moment, which is left out here, cancels its spin. r²SCAN also puts its one empty majority-spin 4f level at or just above the Fermi level, which closes any real gap or makes it far too narrow.", "r²SCAN puts europium's filled 4f states too high, which often closes a gap, and then makes its magnetic order unreliable. In that functional the crystal's electrons nearly fill whole bands, so the real one may well be a semiconductor. DFT can miss strong correlation in the 5f bands of neptunium, so the real states at the Fermi level may be quite different."]}, "run_times": {"this_property": ["r²SCAN single point with band energies, 3 runs (10 atoms, 576 k-points, spin-polarised): from 83 s (bands at 216 k-points) to 2.5 min (bands at 320 k-points) on 16 vCPUs (Intel Xeon), summing to 5.5 min.", "BoltzTraP2, band interpolation and Boltzmann transport, 2 runs (10 atoms, 15 bands): 9 s (95 irreducible k-points) and 9 s (216 irreducible k-points) on 4 vCPUs (AMD EPYC).", "Together these used 88 vCPU-minutes."]}}